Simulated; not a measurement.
{"series": "Capture at the levels of C_Al–Cl_O in α-Al₂O₃", "what_changes": "the charge", "about": "These values are gathered from the members' own records, and the series may have further members that aren't given here. A pair of members is compared in the methods that have both. The methods disagree on it if two put it in opposite orders, each by more than any stated margin, and it's otherwise too close to tell if one is within that margin. Signs are counted likewise. A percentage is null where the mean size is within the margin. Agreement between methods doesn't show that they're right.", "quantities": [{"quantity": "the level above the valence band, in eV", "methods_and_checks": ["DFT, in supercells of 120 to 224 sites, with the screened hybrid HSE06, r²SCAN with 1/ε∞ of exact exchange (DD-r²SCAN), the middle-range hybrid HISS and plain r²SCAN. Each has its own band edges and its own curves, along the line between the two charges' minima. A small v is a vacancy. HSE06's levels passed their lab check, missing 55 measured ones, mostly in Si, Ge and GaN, by 0.13 eV on average (10% of the gap), while HISS's and r²SCAN's failed it. HSE06's differences within a host missed by 0.14 eV, nearly their own mean size, its only three in oxides were about 0.4 eV too shallow, and no gate oxide or silicon nitride was checked."], "members": [{"member": "(+3/+2)", "note": "Its own record has further notes. In C_Al–Cl_O(+3), C has left its site. In C_Al–Cl_O(+2), C has left its site.", "HSE06": 0.66, "DD-r²SCAN": 1.74, "HISS": 1.19, "r²SCAN": 0.01}, {"member": "(-2/-3)", "note": "Its own record has further notes. The search for starts, in HSE06 or r²SCAN, met a state well under its own lowest C_Al–Cl_O(-2), at this charge or another, in which the host had rearranged further or another defect had formed. That state wasn't taken as a start."}]}, {"quantity": "the mean of the two charges' relaxation energies, in eV", "methods_and_checks": ["DFT, in supercells of 120 to 224 sites, with the screened hybrid HSE06, r²SCAN with 1/ε∞ of exact exchange (DD-r²SCAN), the middle-range hybrid HISS and plain r²SCAN. Each has its own band edges and its own curves, along the line between the two charges' minima. A small v is a vacancy. These missed their lab check: 20 in HSE06, mostly in GaN, were too large by 0.17 eV on average (53% of their mean), as an offset and not a factor, though changes within a host were good to 28%."], "members": [{"member": "(+3/+2)", "note": "Its own record has further notes. In C_Al–Cl_O(+3), C has left its site. In C_Al–Cl_O(+2), C has left its site. r²SCAN's rests on an extended curve.", "HSE06": 1.29, "DD-r²SCAN": 1.55, "HISS": 1.54, "r²SCAN": 1.01}, {"member": "(-2/-3)", "note": "Its own record has further notes."}]}]}